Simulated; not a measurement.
{"formula": "Li3YAc2Se6", "space_group": "C2/m", "property": "spin–orbit splittings at the band edges", "method": {"name": "r²SCAN with spin–orbit coupling", "program": "dft", "known_error": "In our tests on 11 semiconductors with no atom heavier than tellurium, r²SCAN's split-off energies were typically 5% under the measured ones (in Carrier and Wei, arXiv:cond-mat/0403409), while its gaps are usually too narrow, and its spin splittings have had only one test against measurement (Sakano et al., arXiv:1205.3005)."}, "notes": ["The bands, and so the gap, were made self-consistent with spin–orbit coupling, with no atom moved.", "The crystal has an inversion, which with time reversal keeps every level twofold, so no band's spins are split.", "Coordinates of k are in the reciprocal axes of the conventional cell.", "The remaining notes are on the crystal's structure and ground state.", "The gap in r²SCAN+rVV10 is typically 20 to 30% too narrow, by our tests."], "values": {"r²SCAN_gap_without_the_coupling_eV": 2.11, "r²SCAN_gap_with_the_coupling_eV": 2.06, "valence_top_at": "Γ", "conduction_bottom_at": "near k = (0.99, 0.36, 0)", "valence_spin_splitting_meV": 0, "valence_spin_splitting_coefficient_α_eV_Å": 0, "conduction_spin_splitting_meV": 0, "conduction_spin_splitting_coefficient_α_eV_Å": 0}, "structure": {"cell": {"a": 17.924, "b": 4.244, "c": 7.876, "beta": 90.7}, "sites": [["Li", "2a", 0, 0, 0], ["Li", "4i", 0.3781, 0, 0.774], ["Y", "2c", 0, 0, 0.5], ["Ac", "4i", 0.307, 0, 0.2446], ["Se", "4i", 0.1572, 0, 0.0254], ["Se", "4i", 0.1592, 0, 0.4728], ["Se", "4i", 0.4843, 0, 0.2541]], "relaxed_in": "r²SCAN+rVV10", "starting_structure": "a calculated one from the Alexandria database"}, "ground_state": {"method": "r²SCAN+rVV10", "program": "dft", "energy_above_hull_meV_per_atom": 26, "magnetic_order": "none"}, "notes_on_the_results": {"notes": ["Without the coupling, neither edge is a threefold level that lies clear of the other bands, so no split-off energy is given."]}, "run_times": {"this_property": ["r²SCAN single point, 2 runs (12 atoms): 22 s (36 k-points) and 59 s (150 k-points) on 4 vCPUs (Intel Xeon).", "r²SCAN single point with band energies (12 atoms, 36 k-points, bands at 87 k-points): 14 s on 16 vCPUs (Intel Xeon).", "r²SCAN single point with band energies (12 atoms, 36 k-points, bands at 49 k-points): 47 s on 4 vCPUs (Intel Xeon).", "r²SCAN+SOC single point with band energies (12 atoms, 36 k-points, with a search for the band edges over many further k-points): 10 min on 16 vCPUs (Intel Xeon).", "Together these used 2.9 vCPU-hours."]}}